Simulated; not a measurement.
{"property": "migration barrier of a dopant or an impurity", "host": "Al2O3", "host_structure": "corundum", "guest": "H", "defect": "interstitial H", "charge": 1, "unpaired_electrons": 0, "choice_of_charge": "A rough first look in r²SCAN tried the charges +1 and −1. This one was taken as the lowest of those over part of the gap. It needn't be the stable one at a given Fermi level.", "definition": "The highest point of the lowest path that was found on which the guest can travel without end in at least one direction, counted from the defect's lowest form (a form is a relaxed local minimum), at a fixed charge and spin. As for diffusion in equilibrium, the path needn't pass through that form, though a guest that starts there has to get out of it first. The guest may take a host atom's site while that atom stays beside it (within 3.3 Å for the lowest form, unless the path has a lower one, and about 4.7 Å on the way, or 0.3 Å more in the larger cell). It leaves out the energy to form the defect, and any trapping at others.", "method": "Plane-wave PAW DFT in our DFT code, on the host's r²SCAN lattice, with the supercell fixed and all atoms free. Forms were relaxed from many starts and joined by climbing-image elastic bands, in r²SCAN at 420 eV, in 80 sites with one mean-value k-point. The search then went on from its low forms and hops in 270 sites with the Γ point. In all it took 54 relaxations and 35 bands in r²SCAN. r²SCAN's barrier is from single points on the deciding structures, at 520 eV with one mean-value k-point. HSE06's adds to each of those the change from r²SCAN to HSE06 in the 80-site cell, where both relaxed the forms and the bands. HSE06 had no search of its own. The barrier has no spin polarisation. Single points at 420 eV, with the searches' k-points, then tested the lowest form and the highest saddle against r²SCAN's triplet and, if that lay under 2.5 eV above, against a start with opposite spins. Warnings about magnetism can come from those. A charged cell has a uniform background, and no correction, which would nearly cancel in a barrier. There is no zero-point, thermal, spin–orbit or added dispersion term.", "known_errors": "Against measured barriers of interstitials, r²SCAN missed 13 in covalent semiconductors, mostly silicon, by 0.11 eV on average (at worst 0.75 too low); 5 of H, Li and He in TiO₂, SnO₂ and In₂O₃ by 0.42 eV on average (at worst 1.15 too low); and 10 loosely measured ones, most in nitrides, by 0.43 eV on average (at worst 1.15 too low). HSE06 did about as well. None was of a halogen or in HfO₂, ZrO₂ or Al₂O₃, and a measured barrier can include trapping or be along a harder direction. The search can miss a lower form or path. A second one, with other random starts and twice the effort, moved 3 of 97 barriers by over 0.1 eV. VASP, on the same structures, came within 0.02 eV of 18 r²SCAN barriers of closed-shell defects in hosts with a gap, on average, and 0.11 at worst.", "migration_barrier_eV": {"r2SCAN": 0.88, "HSE06": 0.87}, "r2SCAN_barrier_is_for_travel": "in all three dimensions", "directions": {"about": "These are r²SCAN's as relaxed, and those by extent count from form A. Directions and planes are in the conventional cell, and stand for their equivalents, which together may span more dimensions than one path does. All but the lowest had a lighter search, and so are upper bounds.", "r2SCAN_barriers_by_extent_of_travel_eV": {"in all three dimensions": 0.88}}, "path": {"about": "Structures and energies here are r²SCAN's as relaxed, before the final single points, and energies count from form A. A letter stands for all of a form's copies by symmetry, and a hop may be taken either way. Up to five of the lowest forms are listed, with those on the path. Other atoms than those named may lie well off their sites.", "forms": {"A": {"r2SCAN_energy_eV": 0.0, "is": "H between the sites. Nearest to the guest are 1 O at 0.99 Å and 1 O at 1.72 Å."}}, "hops": [{"hop": 1, "between": ["A", "A"], "largest_moves": "H by 2.2 Å", "r2SCAN_energies_along_it_eV": [0.0, 0.08, 0.52, 0.88, 0.52, 0.08, 0.0], "is_the_highest": true}, {"hop": 2, "between": ["A", "A"], "largest_moves": "H by 1.1 Å", "r2SCAN_energies_along_it_eV": [0.0, 0.07, 0.23, 0.07, 0.0]}], "a_sequence_of_hops_that_repeats": [1, 2], "at_the_highest_saddle": "Nearest to the guest are 1 O at 0.99 Å, 2 Al at 1.85 Å and 2 O at 1.89 Å."}, "r2SCAN_as_relaxed_by_sites_in_the_supercell_eV": {"80": 0.88, "270": 0.88, "80, for the larger cell's form and saddle": 0.88}, "structures": {"about": "The cells are the host's r²SCAN ones. The atoms are those within 4.5 Å of the guest, in Å from it, as r²SCAN relaxed them. The saddle needn't lie beside the lowest form.", "space_group": "R-3c (167)", "conventional_cell_ang": [[4.759, 0.0, 0.0], [-2.379, 4.121, 0.0], [0.0, 0.0, 12.995]], "supercell_ang": [[-7.138, -12.364, 0.0], [-7.138, 12.364, 0.0], [0.0, -8.242, -12.995]], "lowest_form": ["H 0.00 0.00 0.00", "O 0.59 -0.26 0.76", "O -0.16 1.14 -1.28", "Al 1.56 1.17 -0.56", "Al -1.04 -0.32 1.80", "O -0.01 -1.67 -1.34", "O -1.84 1.07 0.85", "Al 1.49 -1.75 -0.07", "Al -0.94 -0.30 -2.23", "O 0.74 2.33 0.83", "O -1.67 -1.77 0.85", "O 2.18 -0.39 -1.33", "Al -0.93 2.47 0.00", "Al 1.45 1.16 2.19", "O -2.57 -0.40 -1.34", "O -0.20 0.97 2.99", "O 2.88 1.09 0.81", "O 0.53 -3.04 0.82", "Al -0.94 -3.04 -0.50", "O -0.22 -1.55 3.01", "Al 1.45 -1.66 -2.69", "Al -3.31 1.08 -0.50", "O 0.53 -0.28 -3.51", "O 3.09 -1.77 0.82", "O -2.36 2.45 -1.33", "Al -3.32 -1.66 -0.01", "O 2.41 2.51 -1.36", "Al -0.93 2.48 -2.67", "O 2.33 -0.28 2.95", "Al -0.93 -3.05 2.16", "O -2.42 -0.27 3.03", "O 2.20 -2.93 -1.35", "O -0.19 3.70 -1.33", "O -1.65 0.98 -3.50", "O -2.58 -2.92 -1.34", "O -4.03 -0.17 0.83", "Al -3.34 1.11 2.16", "Al 3.82 -0.29 1.66", "O -1.66 -1.55 -3.51", "O -1.65 3.94 0.83", "O 0.72 2.57 -3.49", "Al 1.44 -1.66 3.84", "Al 3.84 -0.28 -2.18", "Al 1.46 3.86 1.67", "Al -0.93 -0.29 4.38"], "highest_saddle": ["H 0.00 0.00 0.00", "O 0.49 0.86 0.00", "Al 1.44 -0.61 -0.99", "Al -1.25 0.94 0.99", "O -1.80 -0.58 0.03", "O 0.40 -1.84 -0.03", "O -0.13 -0.53 -2.18", "O -0.39 -0.38 2.18", "Al -1.07 -1.89 -1.34", "Al -1.10 -1.88 1.34", "Al 1.31 2.26 -1.38", "Al 1.30 2.27 1.38", "O -2.03 2.26 0.02", "O 2.97 -0.63 -0.02", "O 2.03 0.74 -2.17", "O -0.37 2.13 2.17", "O -0.35 2.33 -2.15", "O 2.19 0.86 2.15", "Al -1.08 0.86 -3.01", "Al 1.28 -0.51 3.02", "O 0.56 3.44 0.01", "O 2.70 2.20 -0.01", "O 2.08 -1.80 -2.21", "O -2.60 0.90 2.21", "O -2.73 0.76 -2.15", "O 2.02 -1.98 2.16", "Al -3.47 -0.50 -0.84", "Al 1.30 -3.25 0.84", "O -1.80 -3.12 0.00", "Al 1.30 -0.51 -3.56", "Al -1.09 0.87 3.56", "Al -1.09 3.61 -0.84", "Al 3.67 0.86 0.84", "O -2.73 -1.76 -2.16", "O -0.16 -3.24 2.16", "O -0.34 -3.37 -2.17", "O -2.75 -1.98 2.17", "O -4.20 0.98 0.01", "O 2.95 -3.14 -0.01", "Al -3.47 2.24 -1.32", "Al 3.68 -1.89 1.32", "Al 3.74 -1.92 -1.34", "Al -3.53 2.28 1.34", "O 0.38 0.87 -4.34", "O 0.57 0.76 4.34"]}, "warnings_in_any_run_including_those_set_aside": {"cutoff_below_recommended": "The cutoff of 420 eV is below the recommended 500 eV.", "lost_moment": "An atom or the cell lost its initial magnetic moment."}, "run_times": ["a first look at one charge, with several r²SCAN relaxations side by side, in our DFT code (81 atoms): 83 s on 16 vCPUs (AMD EPYC).", "a stretch of the search, which is many r²SCAN relaxations and elastic bands, in our DFT code, 2 runs (81 to 271 atoms): 621 to 1,223 s each on 16 vCPUs (AMD EPYC).", "r²SCAN single point, in our DFT code, 2 runs (81 atoms): 11 s each on 16 vCPUs (AMD EPYC).", "r²SCAN single point, at the higher cutoff and on the finer mesh, in our DFT code, 2 runs (271 atoms): 35 to 38 s each on 16 vCPUs (AMD EPYC).", "relaxations in r²SCAN and then in HSE06, in our DFT code (81 atoms): 44 s on 16 vCPUs (AMD EPYC).", "elastic bands in r²SCAN and then in HSE06, with their ends' relaxations, in our DFT code (81 atoms): 132 s on 16 vCPUs (AMD EPYC).", "HSE06 single point, in our DFT code (81 atoms): 32 s on 16 vCPUs (AMD EPYC).", "r²SCAN single points that test a closed shell against spin-polarised states, in our DFT code, 3 runs (81 to 271 atoms): 19 to 118 s each on 16 vCPUs (AMD EPYC)."]}